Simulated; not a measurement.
{"formula": "Al2O3", "space_group": "C2/m", "property": "point defect", "of": {"defect": "Ti on Al's site", "site": ["Al", "4i", 0.342, 0, 0.1828]}, "method": {"name": "HSE06 supercell at one k-point, with the atoms relaxed from where r²SCAN left them after a search in PBEsol, and corrected for its size, with r²SCAN's changes of energy in a larger supercell of 190 atoms", "program": "VASP 6.6.1, with our DFT code for the band gap and the permittivities, and pydefect 0.10.1 for the correction", "known_error": "Twenty donors' levels were 0.13 eV from measured ones on average, but the eight deeper than 0.1 eV were 0.3 off and the worst 1.2; those tests had no larger supercell and no relaxation in the hybrid."}, "notes": ["Where Ti has a partly filled d or f shell, its levels are less sure, since its starting structures and spins come from semilocal functionals, and a hybrid too can misplace such a shell.", "Each charge's spin was chosen at a k-point that splits degenerate levels, and in PBEsol unless another came close there, so a higher one may be the true one. Only the nearest neighbours are listed, so longer bonds may be left out. An element's sites are numbered in the order in which the structure lists them.", "The remaining notes are on the crystal's structure and ground state.", "A real form can lie above another if it is made at high pressure or temperature. DFT can also misrank two forms, as r²SCAN puts rutile above anatase, and hcp Co above bcc.", "The gap in r²SCAN is typically 20 to 30% too narrow, by our tests."], "caution": "Some of these results are doubtful; see the notes after them.", "structure": {"cell": {"a": 11.809, "b": 2.91, "c": 5.62, "beta": 104.05}, "sites": [["Al", "4i", 0.0904, 0, 0.2957], ["Al", "4i", 0.342, 0, 0.1828], ["O", "4i", 0.1606, 0, 0.6089], ["O", "4i", 0.1735, 0, 0.067], ["O", "4i", 0.4952, 0, 0.7573]], "relaxed_in": "r²SCAN", "starting_structure": "a measured one from the Crystallography Open Database"}, "values": {"host_band_gap_eV": 6.58, "stable_charges": [1, 0, -1], "transition_levels": [{"charges": "+1/0", "above_valence_band_eV": 3.26, "below_conduction_band_eV": 3.32}, {"charges": "0/-1", "above_valence_band_eV": 5.78, "below_conduction_band_eV": 0.8}], "capture_of_a_carrier": {"charge_before": 1, "captures": "electron", "zero_phonon_line_eV": 3.32, "relaxation_energy_eV": 1.27, "mean_phonon_energy_meV": 95, "huang_rhys_factor": 13.3, "classical_barrier_to_nonradiative_capture_eV": 0.84, "emission_peak_if_radiative_eV": 2.06, "emission_width_at_300_K_eV": 0.84}}, "ground_state": {"method": "r²SCAN", "program": "our DFT code", "energy_above_hull_meV_per_atom": 21, "magnetic_order": "none"}, "notes_on_the_results": {"notes": ["Charges from +1 to −3 were calculated, in a supercell of 100 atoms whose images lie 10.2 Å apart. There, at one mean-value k-point, away from Γ, VASP relaxed 60 defect structures with PBEsol, and then, with r²SCAN, the best at each charge that the defect held. A relaxation stops, often at its first step in the second functional, once it is predicted to gain under 4 meV more in the first or 8 meV in the second, and that gain is counted. One that runs out of steps may have up to 50 meV left. The size correction (after Kumagai and Oba) uses a static permittivity of 8.0 to 8.5 by axis. Each of two sites of Al had its own search through the charges. The numbers here are for the site Al2, on which the defect costs least in r²SCAN, to within 0.05 eV, at a charge of 0.", "VASP then relaxed the perfect cell and five of the defect's structures in HSE06, on the same lattice. The perfect cell's atoms hardly moved. The valence-band top is the perfect cell's highest level, moved by r²SCAN's step from its k-point to the true top. The gap of 6.58 eV is HSE06's by our DFT code on r²SCAN's structure, plus the 0.02 eV by which relaxing widened it at the cell's k-point.", "With r²SCAN, VASP also relaxed the states that are stable or nearly so in a larger supercell, of 190 atoms whose images lie 12.9 Å apart, and corrected them likewise. That changed their energies by −0.02 eV at +1, −0.02 eV at 0 and −0.06 eV at −1. HSE06 wasn't run in that cell, and its energies at those charges are given the same changes.", "As the Fermi level rises through the gap, the defect's charge goes from +1 to 0, then −1. (+1/0) lies 3.26 eV above the valence-band top and 3.32 eV below the conduction-band bottom. (0/−1) lies 5.78 eV above the valence-band top and 0.80 eV below the conduction-band bottom.", "Counting from the valence-band top, the study from r²SCAN's energies, in HSE06's gap of 6.56 eV on r²SCAN's structure, has (+1/0) at 3.70 eV; (0/−1) at 5.93 eV.", "At a charge of +1, it has 6 O at 1.87 to 2.07 Å, where Al had 6 O at 1.87 to 2.00 Å. At a charge of 0, with one unpaired electron and 96% of the atoms' spin on one Ti, it has 6 O at 1.95 to 2.12 Å, where Al had 6 O at 1.87 to 2.00 Å. At a charge of −1, with two unpaired electrons and 97% of the atoms' spin on one Ti, it has 6 O at 2.05 to 2.18 Å, where Al had 6 O at 1.87 to 2.00 Å.", "The defect's own relaxation in HSE06 gained 0.01 eV at +1, 0.01 eV at 0, 0.02 eV at −1, 0.12 eV at −2 and 0.02 eV at −3.", "At a charge of +1 the defect can capture an electron from the conduction-band bottom, which frees 3.32 eV. The atoms then move, by 1.1 amu^½ Å in mass-weighted distance, and give 1.27 eV to phonons, so the emission peaks at 2.06 eV. Of that relaxation, 0.45 eV is the correction for the cell's size, mostly for the ions' polarisation beyond it. The motion and its forces are only those within the cell. By the forces that set off that motion, the phonons' mean energy is 95 meV, and so the Huang–Rhys factor is 13. That makes the band 0.82 eV wide at half its height in the cold, and 0.84 eV at 300 K. The two states' parabolas cross 0.84 eV up, which is the classical barrier to capture without light. Any error in HSE06's gap passes into these energies. Stiff modes rule the phonons' mean energy, so the Huang–Rhys factor is a lower bound. In our one test, HSE06 put the emission of C in GaN 0.6 eV too low.", "The levels on the other site are only for information, and are from r²SCAN's energies in the first supercell, counted from HSE06's valence-band top. On Al1 it costs 0.30 eV more in mid-gap, and has (+1/0) at 4.13 eV; (0/−1) at 6.43 eV, though that isn't settled. On Al1 the levels aren't settled, since at a charge of −1 a run didn't finish or didn't settle. So a lower state on another site may have been missed.", "HSE06 often makes so wide a gap too narrow, by a few tenths of an eV or, in the widest, by over 2 eV, so levels may lie further from one edge or both than is given, and one just inside the true gap may be missed.", "The remaining notes are on the crystal's structure and ground state.", "The crystal lies 21 meV per atom above another structure of this formula, a measured one (COD 2300448) in space group R-3c."]}, "run_times": {"this_property": ["Our DFT code, r²SCAN single point (10 atoms, 96 k-points): 4 s on 4 vCPUs (AMD EPYC 9R45).", "Our DFT code, HSE06 single point with band energies (10 atoms, 80 k-points, bands at 3 k-points): 26 s on 16 vCPUs (AMD EPYC).", "Our DFT code, r²SCAN single point with band energies (10 atoms, 200 k-points, bands at 4 k-points): 7 s on 4 vCPUs (AMD EPYC).", "Our DFT code, r²SCAN DFPT Γ-point phonons, permittivity and Born charges with their ground state (10 atoms, 96 k-points, further k-points of its own for the field's response): 26 s on 4 vCPUs (Intel Xeon 6975P-C).", "pydefect, finite-size charge corrections, 70 runs: 2 to 3 s each on 4 vCPUs, summing to 2.6 min.", "Its runs, timed or not, include those on the perfect crystal, and the semilocal search for the defect's structures."]}}